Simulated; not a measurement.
{"material": "amorphous SiO₂/largely crystalline HfO₂ with an oxide layer of 75% Ti and 25% Hg", "family": "dipole layers between amorphous silica and largely crystalline hafnia", "design": {"dopant": "Ti", "codopant": "Hg", "share": 25}, "added_cations_1e14_per_cm2": {"Hg": 1.81, "Ti": 5.44}, "method": "Learned potentials made this structure. NEP89 quenched the two films, and PET-MAD relaxed them, and then, with every mass set to 25 u, melted the middle of the stack at 5000 K, held it at 3200 K for 4.5 ps, cooled it to 1400 K in 9 ps and then to 100 K, and relaxed it. r²SCAN at 500 eV (PAW, Γ point, dipole correction) then relaxed it for up to 12 steps, towards 0.12 eV/Å. Atoms tagged 0 stayed where the potentials put them, and those tagged 2 moved as one body. The undoped stacks' and crystalline oxides' values were calculated beforehand in the DFT code, with the same PAW files. A threshold shift is the vacuum step of a blank, which is the same stack with a layer of HfO₂, less this stack's.", "check_against_measurements": "This method missed its check: for six elements, differences between mean shifts were 0.32 V off, where 0.25 was allowed and predicting no change gives 0.44. That supports a large change's direction, and not its size. The other quantities are unchecked. No measured shift was compared for Hg. Measured with Ti alone, in other stacks: about +0.25 V for 1 nm of its oxide (Maeng et al., Applied Physics Letters 96, 082905, 2010).", "limits": "There is no silicon channel, gate metal or fixed charge, and the layer was put at the interface by hand. The potentials have no explicit long-range electrostatics. PET-MAD's energies favour large dipoles more than r²SCAN's do, so it probably exaggerates differences between layers. The slab's free faces can set its gap. The melt's height is fixed by an assumed volume for each oxide, which the added thickness mostly repeats.", "note": "This is one small glass. Its step scatters from glass to glass by 0.6 to 1.2 V, depending on the layer, so only the mean of many is a prediction. A state's shares are as the DFT code divides it among the atoms, and another division would give other shares.", "zero_of_the_shifts": "The blank only adds HfO₂ to HfO₂, which should shift nothing, yet its vacuum step lies 0.26 ± 0.05 V from that of the stack with no layer, for an unknown cause. So the zero of these shifts is unsure by about that much, and those from the blank were mostly more negative than the measured ones.", "threshold_shift_of_all_cells_V": {"mean": -0.39, "standard_error": 0.068, "cells": 112, "mean_from_the_stack_with_no_layer": -0.12}, "left_out_of_the_mean_because": "the gap was under 0.2 eV", "r2SCAN": {"vacuum_step_hafnia_less_silica_eV": -0.552, "slab_gap_eV": 0.015, "highest_filled_state_shares": {"Si": 0.01, "O": 0.82, "Hf": 0.03, "Ti": 0.0, "Hg": 0.14}, "lowest_empty_state_shares": {"Si": 0.01, "O": 0.66, "Hf": 0.02, "Ti": 0.0, "Hg": 0.31}, "threshold_shift_V": -1.53, "largest_force_left_eV_per_angstrom": 0.057, "dopants": {"Hg": {"effective_coordination_number": 5.56, "oxygen_bond_angstrom": 2.501, "share_of_its_oxygens_on_Si": 1.0, "share_of_its_oxygens_on_Hf": 0.0}, "Ti": {"effective_coordination_number": 4.36, "oxygen_bond_angstrom": 1.869, "share_of_its_oxygens_on_Si": 0.29, "share_of_its_oxygens_on_Hf": 0.67}}, "Si_O_Si_bridges": 43, "oxygens_on_one_Si": 10, "O_O_bonds": 0}, "structure_from_the_learned_potentials": {"cell_angstrom": [10.5, 10.5, 29.0], "elements": "Si Si Si O O Si O Si O O O O O Si O Si O Si O O O Si O O Si O O O O O Si Si Si O Si Si O Si O O O O Si O Si O O O O O Si Si O O O Si Si O O O Si O O Si O O O O O O O O Hf O O O Hf O O O O O O O O O O O Hf Hf O O O O Hf O Hf Hf Hf Hf Hf O O O O Hf O Hf O Hf Hf O O O O Hf O O Hf O Hf Hf Hf O O Hf Hf O Hf Hf O O O O Hf O O O O O O O O O O O Ti Hg O O Ti O O O O O Ti O Ti O Ti O O Ti O Hg", "tags": "1000001001111010101000100000111111001100000110100011111111101111011010001222122122122221111112211121212112121222112111222112211122122121112212211111111111111111111111", "positions_angstrom": [[7.623, 3.532, 12.844], [4.351, 6.326, 8.816], [2.448, 8.462, 7.967], [2.838, 4.144, 6.127], [7.627, 9.33, 5.269], [5.653, 1.527, 7.716], [5.322, 0.591, 8.944], [7.677, 0.293, 5.963], [6.146, 0.677, 6.397], [1.132, 4.646, 12.772], [6.738, 10.36, 11.158], [3.86, 6.458, 10.31], [7.225, 4.907, 11.99], [7.079, 5.138, 6.069], [0.996, 6.054, 15.031], [1.261, 4.443, 6.376], [1.633, 3.168, 10.101], [0.442, 7.311, 6.317], [4.26, 9.535, 10.755], [1.574, 8.473, 6.583], [0.241, 3.421, 5.575], [9.214, 2.897, 5.892], [9.532, 6.092, 12.128], [8.537, 1.519, 5.233], [8.112, 7.9, 5.899], [5.745, 7.101, 8.657], [7.882, 7.853, 7.52], [10.353, 6.924, 7.768], [9.948, 4.028, 10.64], [0.702, 9.212, 12.815], [0.269, 7.402, 9.38], [10.46, 9.711, 11.471], [8.035, 6.285, 11.552], [0.823, 5.987, 9.98], [7.291, 6.694, 8.509], [4.309, 4.074, 6.805], [7.539, 2.223, 11.885], [8.024, 0.84, 11.205], [3.362, 9.729, 8.315], [4.557, 2.524, 7.118], [8.149, 4.062, 5.508], [8.451, 0.153, 7.381], [8.473, 1.536, 8.25], [10.008, 8.429, 10.466], [3.966, 0.002, 9.527], [7.405, 5.312, 7.661], [1.505, 8.411, 9.234], [3.285, 7.091, 7.881], [7.002, 2.208, 8.319], [9.685, 7.836, 5.465], [5.312, 10.067, 11.864], [10.135, 4.595, 12.195], [8.041, 6.461, 9.914], [7.151, 9.674, 14.789], [2.36, 2.025, 12.316], [3.52, 1.422, 13.288], [1.865, 1.718, 10.808], [8.774, 1.165, 9.784], [4.835, 1.007, 12.43], [4.376, 4.826, 8.24], [1.8, 4.889, 14.272], [7.531, 7.653, 12.184], [6.734, 3.318, 14.174], [0.693, 4.387, 9.601], [0.984, 4.418, 7.996], [0.834, 0.455, 10.778], [3.114, 1.278, 9.909], [9.368, 2.627, 7.49], [9.21, 3.698, 13.182], [7.318, 6.586, 5.335], [1.026, 5.926, 5.739], [5.529, 4.662, 5.88], [0.881, 9.707, 19.601], [3.817, 6.338, 21.945], [6.304, 1.092, 23.704], [3.817, 9.838, 21.947], [6.607, 2.947, 19.681], [6.347, 6.339, 21.747], [1.1, 6.334, 21.768], [2.674, 5.616, 19.48], [6.303, 4.59, 23.701], [3.505, 1.084, 23.765], [5.048, 1.124, 20.03], [8.744, 8.086, 23.767], [1.059, 4.585, 23.724], [6.304, 8.095, 23.697], [9.074, 2.831, 21.953], [4.664, 8.777, 15.825], [6.325, 9.847, 19.624], [3.119, 9.005, 17.299], [7.537, 10.282, 17.688], [1.627, 3.566, 15.16], [5.674, 6.007, 18.09], [6.346, 9.845, 21.743], [2.356, 6.336, 23.348], [7.736, 4.65, 19.964], [9.286, 4.554, 18.515], [5.256, 6.751, 16.224], [10.191, 1.083, 22.248], [1.432, 2.144, 16.462], [7.597, 9.836, 23.332], [5.311, 8.079, 20.134], [1.101, 9.836, 21.767], [1.801, 8.679, 15.737], [0.058, 7.939, 20.19], [2.356, 2.834, 23.347], [3.404, 6.79, 17.001], [10.188, 4.583, 22.25], [8.039, 2.944, 18.163], [7.597, 6.336, 23.334], [2.356, 9.836, 23.348], [9.073, 9.834, 21.951], [0.532, 0.781, 15.166], [2.831, 2.982, 17.819], [6.348, 2.834, 21.745], [4.072, 1.328, 18.154], [1.6, 8.02, 18.301], [10.321, 0.918, 20.075], [7.596, 2.833, 23.334], [3.504, 8.086, 23.764], [4.935, 4.588, 22.228], [4.058, 4.717, 18.313], [6.765, 6.497, 19.681], [1.101, 2.83, 21.765], [3.819, 2.837, 21.949], [8.576, 8.352, 17.69], [9.061, 1.143, 18.503], [3.328, 5.401, 14.019], [4.934, 8.089, 22.226], [4.936, 1.088, 22.228], [9.84, 7.726, 16.281], [1.06, 8.087, 23.725], [8.743, 4.583, 23.765], [8.388, 6.332, 18.233], [10.19, 8.086, 22.25], [5.115, 4.563, 20.111], [7.595, 1.086, 19.903], [7.766, 8.36, 19.602], [1.06, 1.087, 23.725], [8.746, 1.082, 23.766], [2.793, 0.571, 16.684], [9.074, 6.335, 21.955], [3.503, 4.587, 23.763], [10.405, 2.55, 17.654], [5.246, 8.902, 12.953], [2.656, 10.328, 19.01], [6.129, 9.909, 16.282], [4.992, 3.472, 10.756], [10.038, 9.878, 18.049], [5.483, 1.276, 16.268], [5.399, 2.986, 15.402], [0.454, 5.698, 17.833], [2.947, 0.066, 13.917], [4.972, 9.884, 18.033], [5.294, 2.986, 18.175], [9.119, 10.468, 11.998], [0.934, 7.04, 16.541], [6.221, 6.703, 14.45], [1.073, 6.298, 19.614], [4.896, 4.562, 16.155], [6.72, 8.214, 13.716], [10.424, 4.807, 20.106], [4.002, 2.537, 14.34], [1.353, 9.905, 14.433], [6.783, 8.043, 16.853], [3.713, 5.896, 12.163]]}, "structure_after_r2SCAN": {"cell_angstrom": [10.5, 10.5, 29.0], "elements": "Si Si Si O O Si O Si O O O O O Si O Si O Si O O O Si O O Si O O O O O Si Si Si O Si Si O Si O O O O Si O Si O O O O O Si Si O O O Si Si O O O Si O O Si O O O O O O O O Hf O O O Hf O O O O O O O O O O O Hf Hf O O O O Hf O Hf Hf Hf Hf Hf O O O O Hf O Hf O Hf Hf O O O O Hf O O Hf O Hf Hf Hf O O Hf Hf O Hf Hf O O O O Hf O O O O O O O O O O O Ti Hg O O Ti O O O O O Ti O Ti O Ti O O Ti O Hg", "tags": "1000001001111010101000100000111111001100000110100011111111101111011010001222122122122221111112211121212112121222112111222112211122122121112212211111111111111111111111", "positions_angstrom": [[7.526, 3.408, 12.825], [4.351, 6.326, 8.816], [2.448, 8.462, 7.967], [2.838, 4.144, 6.127], [7.627, 9.33, 5.269], [5.653, 1.527, 7.716], [5.312, 0.618, 8.965], [7.677, 0.293, 5.963], [6.146, 0.677, 6.397], [1.028, 4.469, 12.731], [6.71, 10.232, 11.148], [3.935, 6.354, 10.344], [7.111, 4.784, 11.96], [7.079, 5.138, 6.069], [0.93, 5.768, 15.054], [1.261, 4.443, 6.376], [1.633, 3.192, 10.153], [0.442, 7.311, 6.317], [4.212, 9.512, 10.724], [1.574, 8.473, 6.583], [0.241, 3.421, 5.575], [9.214, 2.897, 5.892], [9.427, 5.963, 12.14], [8.537, 1.519, 5.233], [8.112, 7.9, 5.899], [5.745, 7.101, 8.657], [7.882, 7.853, 7.52], [10.353, 6.924, 7.768], [9.886, 3.979, 10.554], [0.675, 9.14, 12.766], [0.261, 7.397, 9.374], [10.433, 9.696, 11.451], [7.938, 6.189, 11.563], [0.783, 5.977, 9.999], [7.291, 6.694, 8.509], [4.309, 4.074, 6.805], [7.38, 2.139, 11.808], [7.967, 0.756, 11.179], [3.362, 9.729, 8.315], [4.557, 2.524, 7.118], [8.149, 4.062, 5.508], [8.451, 0.153, 7.381], [8.473, 1.536, 8.25], [9.972, 8.437, 10.419], [3.951, 0.013, 9.523], [7.405, 5.312, 7.661], [1.523, 8.379, 9.247], [3.285, 7.091, 7.881], [7.002, 2.208, 8.319], [9.685, 7.836, 5.465], [5.278, 9.961, 11.854], [10.04, 4.47, 12.14], [7.989, 6.421, 9.936], [7.055, 9.464, 14.785], [2.381, 1.968, 12.321], [3.482, 1.288, 13.312], [1.843, 1.713, 10.818], [8.734, 1.116, 9.778], [4.802, 0.911, 12.426], [4.376, 4.826, 8.24], [1.69, 4.611, 14.247], [7.417, 7.523, 12.247], [6.688, 3.16, 14.176], [0.674, 4.384, 9.594], [0.984, 4.418, 7.996], [0.811, 0.456, 10.765], [3.099, 1.299, 9.897], [9.368, 2.627, 7.49], [9.12, 3.54, 13.098], [7.318, 6.586, 5.335], [1.026, 5.926, 5.739], [5.529, 4.662, 5.88], [0.813, 9.415, 19.638], [3.756, 6.054, 21.994], [6.244, 0.808, 23.753], [3.756, 9.554, 21.996], [6.552, 2.654, 19.727], [6.286, 6.055, 21.796], [1.039, 6.05, 21.817], [2.616, 5.328, 19.495], [6.243, 4.306, 23.75], [3.444, 0.801, 23.814], [4.972, 0.844, 20.072], [8.683, 7.802, 23.816], [0.998, 4.301, 23.773], [6.243, 7.811, 23.746], [9.013, 2.548, 22.002], [4.609, 8.531, 15.834], [6.248, 9.573, 19.662], [3.051, 8.737, 17.288], [7.468, 9.996, 17.717], [1.518, 3.256, 15.084], [5.556, 5.789, 18.129], [6.285, 9.562, 21.792], [2.295, 6.052, 23.397], [7.677, 4.36, 20.017], [9.211, 4.274, 18.57], [5.166, 6.496, 16.235], [10.131, 0.799, 22.297], [1.362, 1.896, 16.477], [7.536, 9.553, 23.381], [5.226, 7.807, 20.19], [1.04, 9.553, 21.816], [1.727, 8.428, 15.735], [-0.018, 7.648, 20.226], [2.295, 2.55, 23.396], [3.296, 6.533, 16.953], [10.128, 4.299, 22.299], [7.975, 2.653, 18.214], [7.536, 6.052, 23.384], [2.295, 9.552, 23.397], [9.012, 9.55, 22.0], [0.45, 0.51, 15.21], [2.774, 2.715, 17.799], [6.288, 2.551, 21.794], [4.01, 1.065, 18.185], [1.554, 7.76, 18.329], [10.268, 0.633, 20.122], [7.536, 2.549, 23.383], [3.443, 7.802, 23.813], [4.874, 4.304, 22.277], [4.01, 4.434, 18.357], [6.68, 6.185, 19.72], [1.04, 2.546, 21.814], [3.759, 2.553, 21.998], [8.502, 8.042, 17.727], [9.007, 0.852, 18.552], [3.228, 5.1, 13.984], [4.873, 7.806, 22.275], [4.876, 0.804, 22.277], [9.783, 7.442, 16.324], [0.999, 7.803, 23.774], [8.682, 4.299, 23.814], [8.291, 6.036, 18.266], [10.129, 7.802, 22.299], [5.067, 4.298, 20.155], [7.527, 0.788, 19.943], [7.652, 8.061, 19.623], [1.0, 0.803, 23.774], [8.686, 0.798, 23.815], [2.726, 0.302, 16.7], [9.013, 6.051, 22.004], [3.442, 4.303, 23.812], [10.35, 2.25, 17.676], [5.13, 8.79, 12.919], [2.566, 10.103, 18.992], [6.089, 9.657, 16.32], [4.952, 3.332, 10.747], [9.953, 9.569, 18.123], [5.428, 1.036, 16.289], [5.381, 2.754, 15.45], [0.371, 5.444, 17.881], [2.887, -0.053, 13.932], [4.909, 9.617, 18.056], [5.239, 2.709, 18.224], [9.1, 10.461, 11.994], [0.879, 6.766, 16.567], [5.985, 6.448, 14.388], [1.012, 6.011, 19.645], [4.865, 4.309, 16.201], [6.522, 8.009, 13.762], [10.365, 4.526, 20.151], [3.975, 2.369, 14.388], [1.308, 9.694, 14.446], [6.755, 7.763, 16.789], [3.651, 5.682, 12.16]]}, "run_times": ["melt and quench of 2 cells with the learned potential PET-MAD, 64 runs (166 atoms): 3,304 to 5,383 s each on 4 vCPUs (AMD EPYC, Intel Xeon).", "r²SCAN relaxation, 123 runs (166 atoms): 114 to 1,283 s each on 16 vCPUs (AMD EPYC, Intel Xeon).", "HSE06 single point, 4 runs (166 atoms): 434 to 530 s each on 16 vCPUs (AMD EPYC)."]}